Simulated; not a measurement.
{"formula": "Rb3SrCd2Cl9", "space_group": "P-3m1", "property": "Bader charges", "method": {"name": "r²SCAN+rVV10, with Bader's analysis of the density", "program": "our DFT code", "known_error": "In our tests on over 100 crystals, our DFT code's and VASP's mean charges of an element differed by 0.01 e in the median, and by about 0.3 e at most, in perchlorates, where our DFT code's match a calculation with all the electrons."}, "notes": ["A Bader charge is not an oxidation state: in a salt it's usually smaller, and in an alloy it also counts how the atoms share the space.", "Our own script averages the atoms' charges, and gives any maximum of the density on a bond between two like atoms of a non-metal or metalloid to those atoms.", "The remaining notes are on the crystal's structure and ground state.", "The gap of a halide in r²SCAN+rVV10 is typically 25 to 35% too narrow, by our tests."], "structure": {"cell": {"a": 7.463, "c": 9.357}, "sites": [["Rb", "1a", 0, 0, 0], ["Rb", "2d", "1/3", "2/3", 0.3035], ["Sr", "1b", 0, 0, 0.5], ["Cd", "2d", "1/3", "2/3", 0.8409], ["Cl", "3e", 0.5, 0, 0], ["Cl", "6i", 0.1706, 0.8294, 0.6827]], "relaxed_in": "r²SCAN+rVV10", "starting_structure": "a calculated one from the Alexandria database"}, "values": {"mean_charges_e": {"Rb": 0.9, "Sr": 1.6, "Cd": 1.24, "Cl": -0.75}, "mean_basin_volumes_Å3": {"Rb": 31.4, "Sr": 17.5, "Cd": 15.2, "Cl": 34.1}}, "ground_state": {"method": "r²SCAN+rVV10", "program": "our DFT code", "energy_above_hull_meV_per_atom": 50, "magnetic_order": "none"}, "run_times": {"this_property": ["Our DFT code, r²SCAN+rVV10 single point with Bader charges (15 atoms, 100 k-points): 39 s on 4 vCPUs (Intel Xeon)."]}}